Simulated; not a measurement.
{"formula": "C16H14Ag2CuN6", "space_group": "C2/c", "property": "Bader charges", "method": {"name": "r²SCAN+rVV10, with Bader's analysis of the density", "program": "our DFT code", "known_error": "In our tests on over 100 crystals, our DFT code's and VASP's mean charges of an element differed by 0.01 e in the median, and by about 0.3 e at most, in perchlorates, where our DFT code's match a calculation with all the electrons."}, "notes": ["Sites are numbered by element in the order of the structure's list, and are given only where an element's atoms differ by 0.05 e or more.", "A Bader charge is not an oxidation state: in a salt it's usually smaller, and in an alloy it also counts how the atoms share the space.", "Our own script averages the atoms' charges, and gives any maximum of the density on a bond between two like atoms of a non-metal or metalloid to those atoms.", "The remaining notes are on the crystal's structure and ground state.", "Without a U, the gap in r²SCAN+rVV10 of a compound with moments on an open d shell can be several times too narrow.", "r²SCAN+rVV10 can choose the wrong magnetic order, or give one to a crystal that really has none."], "caution": "The crystal's structure or ground state is in some doubt; see the notes after the results.", "structure": {"cell": {"a": 11.252, "b": 17.668, "c": 9.468, "beta": 107.55}, "sites": [["Cu", "4e", 0, 0.0749, 0.25], ["Ag", "4c", 0.25, 0.25, 0], ["Ag", "4e", 0, 0.7833, 0.25], ["C", "4e", 0, 0.6684, 0.25], ["C", "4e", 0, 0.8987, 0.25], ["C", "8f", 0.0891, 0.4008, 0.1255], ["C", "8f", 0.1598, 0.1822, 0.1082], ["C", "8f", 0.1706, 0.1469, 0.5091], ["C", "8f", 0.183, 0.0173, 0.5303], ["C", "8f", 0.1851, 0.4074, 0.2731], ["C", "8f", 0.2268, 0.478, 0.3334], ["C", "8f", 0.2391, 0.344, 0.3558], ["N", "4e", 0, 0.6026, 0.25], ["N", "4e", 0, 0.9644, 0.25], ["N", "8f", 0.1068, 0.1441, 0.1687], ["N", "8f", 0.1322, 0.0786, 0.4519], ["H", "8f", 0.0219, 0.447, 0.1077], ["H", "8f", 0.0398, 0.3468, 0.1121], ["H", "8f", 0.1323, 0.4044, 0.0364], ["H", "8f", 0.1267, 0.1952, 0.4436], ["H", "8f", 0.1494, 0.0369, 0.9818], ["H", "8f", 0.1875, 0.4704, 0.7765], ["H", "8f", 0.2116, 0.2874, 0.3149]], "relaxed_in": "r²SCAN+rVV10", "starting_structure": "a measured one from the Crystallography Open Database"}, "values": {"mean_charges_e": {"Cu": 1.21, "Ag": 0.46, "C": 0.33, "N": -1.4, "H": 0.07}, "charges_of_unlike_sites_e": {"C1": 0.77, "C2": 0.86, "C3": -0.02, "C4": 0.84, "C5": 0.52, "C6": 0.51, "C7": 0.0, "C8": -0.01, "C9": -0.03, "N1": -1.4, "N2": -1.46, "N3": -1.45, "N4": -1.32, "H1": 0.06, "H2": 0.02, "H3": 0.06, "H4": 0.08, "H5": 0.11, "H6": 0.12, "H7": 0.07}, "mean_basin_volumes_Å3": {"Cu": 10.3, "Ag": 24.4, "C": 11.1, "N": 17.2, "H": 6.5}}, "ground_state": {"method": "r²SCAN+rVV10", "program": "our DFT code", "energy_above_hull_meV_per_atom": 278, "magnetic_order": "ferromagnetic", "kind_of_order_is_decided_in_this_method": false}, "notes_on_the_results": {"notes": ["The basins leave out 4% of the cell, where the density is under 0.001 electrons per bohr³.", "The remaining notes are on the crystal's structure and ground state.", "Its volume ends 6% smaller than in the measured structure from which it began.", "The magnetic order is undecided, since the lowest states are too close to rank with confidence."]}, "run_times": {"this_property": ["Our DFT code, r²SCAN+rVV10 single point with Bader charges (78 atoms, 48 k-points, spin-polarised): 3.0 min on 16 vCPUs (AMD EPYC)."]}}